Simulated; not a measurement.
{"formula": "KBi2CuS4", "space_group": "Cmc2_1", "property": "Pockels effect", "method": {"name": "r²SCAN perturbation theory for χ⁽²⁾, the Raman tensors, the Born charges and the vibrations at Γ, in a clamped cell at 0 K and at low optical frequency", "program": "The DFT code, with our own scripts for combining those by Veithen, Gonze and Ghosez's formula", "known_error": "In our tests on three crystals whose gaps in r²SCAN are under 1.5 eV, CdSe's r was 0.9 times the measured one, GaAs's 1.4 times, and CuCl's had the wrong sign."}, "notes": ["r is in Voigt's notation, with x, y and z along a, b and c. Symmetry gives the entries that aren't listed, and all change sign in the inverted crystal.", "Each largest value is over all polarisations of the light and directions of the field. The field's sense, which isn't given, is the one that makes r positive, and its parts' signs follow that.", "A field E changes the refractive index n by −n³rE/2.", "Copper's filled 3d levels lie too high in r²SCAN, which often makes the gap far too narrow, so the electrons' response may be several times too large.", "If spin–orbit coupling, which this response leaves out, makes the real gap narrower than r²SCAN's is without it, the electrons' response is probably larger, and if it closes or inverts the gap these values don't hold.", "Where a cation has a lone pair, as Pb, Bi and Sn can, r²SCAN can greatly overstate the polar distortion, as it did in PbTiO₃ and Sn₂P₂S₆.", "The tests that give the known error had no compound of Bi.", "The remaining notes are on the crystal's structure and ground state.", "The ground state's two gaps alone don't show whether spin–orbit coupling has inverted the bands.", "r²SCAN puts Cu's and Ag's filled d levels too high, so such a compound's gap is typically 0.6 to 1.1 eV too narrow, and can close.", "With spin–orbit coupling a gap in r²SCAN is usually too narrow, unless the bands are inverted, so it needn't be nearer the real one than the gap without."], "structure": {"cell": {"a": 4.022, "b": 13.821, "c": 14.33}, "sites": [["K", "4a", 0, 0.1112, 0], ["Bi", "4a", 0, 0.3493, 0.2098], ["Bi", "4a", 0, 0.3817, 0.827], ["Cu", "4a", 0, 0.1486, 0.5262], ["S", "4a", 0, 0.0158, 0.78], ["S", "4a", 0, 0.2546, 0.373], ["S", "4a", 0, 0.2671, 0.6431], ["S", "4a", 0, 0.4289, 0.0065]], "relaxed_in": "r²SCAN", "starting_structure": "a measured one from the Crystallography Open Database"}, "values": {"largest_r_pm_per_V": 38.3, "largest_n3r_pm_per_V": 1209, "largest_n3r_over_the_permittivity_along_the_field_pm_per_V": 35.7, "of_the_largest_r": {"light_polarised": "along c", "field": "along c", "electrons_part_pm_per_V": 4.73, "ions_part_pm_per_V": 33.6, "clamped_permittivity_along_the_field": 33.9, "vibrations_that_give_most": [{"frequency_cm-1": 52, "part_pm_per_V": 9.85, "kinetic_energy": "65% on Cu, 15% on S and 11% on K"}, {"frequency_cm-1": 146, "part_pm_per_V": 9.08, "kinetic_energy": "74% on S and 21% on Cu"}, {"frequency_cm-1": 27, "part_pm_per_V": 4.76, "kinetic_energy": "80% on Bi and 16% on S"}]}, "r_pm_per_V": {"r33": 38.3, "r23": 7.8, "r51": 5.13, "r42": 1.93, "r13": -1.34}, "electrons_parts_pm_per_V": {"r33": 4.73, "r23": 0.41, "r51": -0.21, "r42": 0.36, "r13": -0.19}, "ions_parts_pm_per_V": {"r33": 33.6, "r23": 7.39, "r51": 5.35, "r42": 1.57, "r13": -1.14}, "refractive_indices_for_light_polarised": {"along a": 3.325, "along b": 2.947, "along c": 3.159}}, "ground_state": {"method": "r²SCAN", "program": "dft", "energy_above_hull_meV_per_atom": 1, "magnetic_order": "none"}, "notes_on_the_results": {"notes": ["The electrons' response keeps r²SCAN's own gap, which is about 0.9 eV on its k-mesh, though a mesh can miss the band edges. The cell is clamped, as above its acoustic resonances, so the part that a piezoelectric strain adds is left out.", "The product n³r is largest for about the same light and field as r.", "The ratio of n³r to the clamped permittivity along the field is largest for about the same light and field as r."]}, "run_times": {"this_property": ["r²SCAN DFPT Raman tensors and χ⁽²⁾ with their ground state (16 atoms, 24 k-points, 648-point k-mesh for the density and further k-points of its own for the field's response): 32 min on 16 vCPUs (Intel Xeon).", "r²SCAN DFPT Γ-point phonons, permittivity and Born charges with their ground state (16 atoms, 80 k-points, 363-point k-mesh for the density and further k-points of its own for the field's response): 12 s on one H100 GPU.", "r²SCAN DFPT Γ-point phonons with their ground state (16 atoms, 240 k-points): 2.5 min on 16 vCPUs (AMD EPYC).", "Together these used 9.3 vCPU-hours and 12 s of an H100."]}}